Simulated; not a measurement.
{"formula": "Sr5Ta4O15", "space_group": "P-3m1", "property": "large polarons", "method": {"name": "r²SCAN, by Fröhlich's model and Feynman's solution of it, from the band masses, the Born charges and the vibrations at Γ", "program": "dft", "known_error": "In our tests on six simple semiconductors and halides, the electrons' coupling lay within 20% of the value that follows from measurements in five (listed by Devreese, arXiv:cond-mat/0004497) and was half of it in CuCl (whose measured phonon we took from memory), and holes, edges of d or f bands and compounds of Pb, Bi or Po weren't tested."}, "notes": ["The values leave out spin–orbit coupling.", "The remaining notes are on the crystal's structure and ground state.", "In a wide-gap oxide of Ti, V, Nb, Ta, Mo or W, the gap in r²SCAN is typically 0 to 15% below the measured edge of absorption, by our tests.", "With spin–orbit coupling a gap in r²SCAN is usually too narrow, so it needn't be nearer the real one than the gap without."], "caution": "The crystal's structure or ground state is in some doubt; see the notes after the results.", "structure": {"cell": {"a": 5.661, "c": 11.536}, "sites": [["Sr", "1a", 0, 0, 0], ["Sr", "2d", "1/3", "2/3", 0.2219], ["Sr", "2d", "1/3", "2/3", 0.5599], ["Ta", "2c", 0, 0, 0.318], ["Ta", "2d", "1/3", "2/3", 0.8952], ["O", "3e", 0.5, 0, 0], ["O", "6i", 0.1651, 0.8349, 0.8073], ["O", "6i", 0.1687, 0.8313, 0.3909]], "relaxed_in": "r²SCAN", "starting_structure": "a calculated one from the Materials Project"}, "values": {"electron_frohlich_coupling": null, "electron_polaron_binding_meV": null, "electron_polaron_mass_m_e": null, "hole_frohlich_coupling": null, "hole_polaron_binding_meV": null, "hole_polaron_mass_m_e": null, "mean_longitudinal_polar_phonon_meV": null}, "ground_state": {"method": "r²SCAN", "program": "dft", "energy_above_hull_meV_per_atom": 14, "magnetic_order": "none"}, "notes_on_the_results": {"notes": ["A vibration at Γ is imaginary, at 119i cm⁻¹, so the crystal would distort. That vibration's kinetic energy is 100% O. The model can't be solved with that vibration. ε∞, which doesn't depend on the vibrations, is 4.21.", "The remaining notes are on the crystal's structure and ground state.", "The crystal lies 14 meV per atom above another structure of this formula, one from the Materials Project in space group P-3c1."]}, "run_times": {"this_property": ["r²SCAN DFPT Γ-point phonons, permittivity and Born charges with their ground state (24 atoms, 36 k-points, 48-point k-mesh for the field's response in a reduced basis): 6.6 min on 16 vCPUs (AMD EPYC).", "r²SCAN single point with band energies, 2 runs (24 atoms, 36 k-points, bands at 56 k-points): 7 to 8 s each on 16 vCPUs (AMD EPYC).", "Together these used 1.8 vCPU-hours."]}}